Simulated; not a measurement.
{"formula": "Na2AuSbCl6", "space_group": "P1", "property": "Mössbauer parameters", "of": {"nucleus": "121Sb"}, "method": {"name": "r²SCAN+rVV10", "program": "dft", "known_error": "In our tests its isomer shifts missed 16 measured ones by 0.5 mm/s on average, and its quadrupole couplings missed 83 measured ones of various elements, three of them Sb's, by 10% in the median."}, "notes": ["The parameters are for atoms at rest. Velocities are for the γ ray of 37.13 keV. The coupling is eQVzz, for the ground level's tabulated quadrupole moment Q of −543 mb (Stone, IAEA, INDC(NDS)-0833, 2021).", "The isomer shift is against InSb, from the density at the nucleus by a straight line that is fitted to the measured shifts of 16 sites. In our tests that line put InSb itself at +0.47 mm/s, and not at zero. How well it ranks similar crystals hasn't been tested.", "Spin–orbit coupling is left out, which can move the gradients at and beside Au and Sb. In our tests it moved some heavy elements' by next to nothing, and Bi's in Bi₂Se₃ by over half.", "Where the asymmetry is near 1, the signs and Vzz's axis say little.", "The remaining notes are on the crystal's structure and ground state.", "In our tests on compounds of Rh, Ir, Pd, Pt or Au with oxygen or a halogen, the gap in r²SCAN+rVV10 was typically 30 to 50% narrower than HSE06's, which may itself be too wide.", "With spin–orbit coupling a gap in r²SCAN+rVV10 is usually too narrow, so it needn't be nearer the real one than the gap without."], "structure": {"cell": {"a": 6.779, "b": 6.949, "c": 7.496, "alpha": 116.33, "beta": 88.87, "gamma": 120.83}, "sites": [["Na", "1a", 0, 0, 0], ["Na", "1a", 0.4943, 0.0282, 0.5429], ["Au", "1a", 0.608, 0.3977, 0.2826], ["Sb", "1a", 0.2042, 0.3932, 0.5858], ["Cl", "1a", 0.0908, 0.9218, 0.3314], ["Cl", "1a", 0.289, 0.8617, 0.809], ["Cl", "1a", 0.3847, 0.5475, 0.2557], ["Cl", "1a", 0.5654, 0.5063, 0.8025], ["Cl", "1a", 0.7737, 0.1846, 0.2922], ["Cl", "1a", 0.9379, 0.2326, 0.7874]], "relaxed_in": "r²SCAN+rVV10", "starting_structure": "a calculated one from the Alexandria database"}, "values": {"sites": {"Sb": {"isomer_shift_mm_per_s": -9.43, "quadrupole_coupling_mm_per_s": -2.51, "Vzz_1e21_V_per_m2": 5.72, "asymmetry": 0.83, "Vzz_axis": "at 56° to its shortest bond (to Cl)"}}}, "ground_state": {"method": "r²SCAN+rVV10", "program": "dft", "energy_above_hull_meV_per_atom": 68, "magnetic_order": "none"}, "notes_on_the_results": {"notes": ["By Löwdin's projections, Sb's valence shell holds 1.93 s and 1.98 p electrons, of which the p orbital along the axis of Vzz holds 0.63 electrons, and the two across it 0.68 each on average. These counts move charge from anions to cations, so they compare only between sites with like neighbours, and to about 0.03 electron. In our tests an imbalance of under 0.2 electron followed the gradient poorly. In a few test crystals an s electron was worth about −19 mm/s of shift, and a p electron +1."]}, "run_times": {"this_property": ["r²SCAN+rVV10 single point with electric field gradients (10 atoms, 168 k-points): 18 s on 16 vCPUs (Intel Xeon).", "r²SCAN+rVV10 single point (10 atoms, 168 k-points): 30 s on 16 vCPUs (Intel Xeon).", "Together these used 13 vCPU-minutes."]}}